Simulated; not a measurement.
{"formula": "Pt6Si5", "space_group": "P2_1/m", "property": "lattice thermal conductivity", "of": {"temperature_K": 300}, "method": {"name": "the phonons' Boltzmann equation with three-phonon, four-phonon and isotope scattering but none by electrons, and wave-like tunnelling between branches, on forces from r²SCAN", "program": "The DFT code, phono3py 4.13 and FourPhonon 1.3, with our own scripts for the force constants", "known_error": "In our test on six metals, against the lattice's part in published calculations that have the electrons' scattering, three came within 15% and three were about 2 to 4 times too high, and four carbides and nitrides that we checked for their high values were 4 to 9 times too high."}, "notes": ["The conductivity is a mean over directions, for the perfect lattice as it is at 0 K, whether or not that survives to this temperature.", "The force constants were fitted to the forces in 70 randomly displaced supercells, without the long-range forces of Born charges, which need a gap.", "In r²SCAN the crystal has no gap, or one of under 0.1 eV. Heat that electrons carry, which is most of a good metal's, is left out, and so is their scattering of phonons. In our test, InAs, InSb and black phosphorus, whose calculated gaps are under 0.1 eV, came within 13% of their measured conductivities. Cu, TiC and θ-TaN came within 15% of the lattice's part in published calculations that have that scattering, but W was 4 times as high. Al was about 2 to 3.5 times as high as published even without it. TiN, HfN, TaC and NbC, which were checked for their high values, were 4 to 9 times as high as published lattice parts.", "The strongest bonds set the cubic forces' share, which says little of a loosely held atom.", "The carriers' medians are weighted by the heat that each mode carries, and that of the free path needn't be the product of the other two. These medians follow whichever modes still carry the heat, so more scattering can raise them.", "Branches are counted from the lowest at each wavevector.", "The phonons' mesh has 273 wavevectors, and a listed mode's share of the heat is that of all its equivalent wavevectors together. The modes nearest Γ also stand for the longer waves that the mesh misses, so their shares, and those of the lowest frequencies, depend on the mesh.", "Tunnelling between branches is in the conductivity, and is left out of the shares of the heat and of the medians.", "The grains' walls are taken to scatter every phonon. The values by axis within one grain have the bulk crystal's tunnelling.", "An element's sites are numbered in the order in which the structure lists them.", "The heat capacity and the diffusivity too are the vibrations' alone.", "The supercells' electrons are smeared by 0.2 eV, which weakens any anomaly that comes from the Fermi surface.", "Wavevectors q are in the reciprocal axes of the conventional cell.", "The values leave out spin–orbit coupling."], "structure": {"cell": {"a": 6.187, "b": 3.522, "c": 15.468, "beta": 93.44}, "sites": [["Pt", "2e", 0.0078, 0.25, 0.2816], ["Pt", "2e", 0.1978, 0.25, 0.9987], ["Pt", "2e", 0.2805, 0.25, 0.8218], ["Pt", "2e", 0.3409, 0.25, 0.1737], ["Pt", "2e", 0.5285, 0.25, 0.577], ["Pt", "2e", 0.8517, 0.25, 0.4479], ["Si", "2e", 0.2221, 0.25, 0.4265], ["Si", "2e", 0.2314, 0.25, 0.6649], ["Si", "2e", 0.5648, 0.25, 0.9356], ["Si", "2e", 0.6845, 0.25, 0.7206], ["Si", "2e", 0.9458, 0.25, 0.1198]], "relaxed_in": "r²SCAN", "starting_structure": "a calculated one from the Materials Project"}, "values": {"conductivity_W_per_m_K": 2.0, "conductivity_by_axis_W_per_m_K": {"a": 2.1, "b": 2.1, "c": 1.9}, "principal_conductivities_W_per_m_K": [1.9, 2.1, 2.1], "isotopically_pure_conductivity_W_per_m_K": 2.1, "conductivity_in_100_nm_grains_W_per_m_K": 1.5, "conductivity_by_axis_within_one_100_nm_grain_W_per_m_K": {"a": 1.5, "b": 1.6, "c": 1.4}, "frequency_below_which_heat_is_carried_in_100_nm_grains_cm-1": {"50%": 46, "90%": 117}, "percent_of_heat_by_the_lowest_three_branches_in_100_nm_grains": 47, "lattice_thermal_diffusivity_mm2_per_s": 0.84, "isochoric_heat_capacity_MJ_per_m3_K": 2.45, "heat_carriers": {"median_free_path_nm": 33, "median_speed_km_per_s": 2.1, "median_lifetime_ps": 14, "percent_of_heat_capacity_that_carries_half_the_heat": 0.4}, "frequency_below_which_heat_is_carried_cm-1": {"50%": 37, "90%": 103}, "percent_of_heat_by_frequency_cm-1": {"0 to 20": 15, "20 to 40": 38, "40 to 60": 21, "60 to 80": 9, "80 to 100": 7, "100 to 120": 4, "120 to 140": 2, "over 140": 5}, "percent_of_heat_by_branch": {"1": 23, "2": 20, "3": 14, "4": 4, "5": 13, "6": 2, "7 to 66": 25}, "modes_that_carry_the_most_heat": [{"branch": 3, "at": "q = (0, 1/13, 0)", "equivalent_wavevectors": 2, "frequency_cm-1": 31, "speed_km_per_s": 4.0, "lifetime_ps": 33, "percent_of_heat": 4.8}, {"branch": 5, "at": "q = (0, 0, 1/3)", "equivalent_wavevectors": 2, "frequency_cm-1": 37, "speed_km_per_s": 4.5, "lifetime_ps": 24, "percent_of_heat": 4.7}, {"branch": 3, "at": "q = (1/7, 0, 0)", "equivalent_wavevectors": 2, "frequency_cm-1": 35, "speed_km_per_s": 4.3, "lifetime_ps": 23, "percent_of_heat": 4.2}, {"branch": 1, "at": "q = (0, 1/13, 1/3)", "equivalent_wavevectors": 4, "frequency_cm-1": 24, "speed_km_per_s": 2.3, "lifetime_ps": 39, "percent_of_heat": 3.4}, {"branch": 5, "at": "q = (0, 1/13, 1/3)", "equivalent_wavevectors": 4, "frequency_cm-1": 46, "speed_km_per_s": 3.7, "lifetime_ps": 14, "percent_of_heat": 3.2}, {"branch": 1, "at": "q = (1/7, 0, 0)", "equivalent_wavevectors": 2, "frequency_cm-1": 19, "speed_km_per_s": 2.4, "lifetime_ps": 45, "percent_of_heat": 2.5}, {"branch": 2, "at": "q = (0, 0, 1/3)", "equivalent_wavevectors": 2, "frequency_cm-1": 17, "speed_km_per_s": 2.3, "lifetime_ps": 44, "percent_of_heat": 2.3}, {"branch": 1, "at": "q = (1/7, 1/13, 0)", "equivalent_wavevectors": 4, "frequency_cm-1": 19, "speed_km_per_s": 1.8, "lifetime_ps": 44, "percent_of_heat": 2.2}], "heat_capacity_weighted_anharmonic_linewidth_percent_of_frequency": 3.3, "cubic_forces_at_classical_thermal_displacements_percent_of_harmonic": 18, "four_phonon_percent_of_heat_carrying_phonons_scattering": 9, "tunnelling_percent_of_conductivity": 12}, "ground_state": {"method": "r²SCAN", "program": "dft", "energy_above_hull_meV_per_atom": 0, "magnetic_order": "none"}, "notes_on_the_results": {"notes": ["The direction of the lowest principal value lies 28° from the normal to a and b.", "The conductivity would be 10% higher without four-phonon scattering, and unchanged in the relaxation-time approximation.", "Our own correction for the longest sound waves, which phono3py's mesh samples poorly, gives 17% of the conductivity.", "Tunnelling isn't calculated again for the mean values without four-phonon scattering, with one isotope of each element and in grains, but is held at 0.25 W/(m K).", "By the fitted force constants, the lowest optical mode at Γ is 44 cm⁻¹, moving the atoms mostly along b, with 94% of its kinetic energy on Pt (66% on Pt2 and 15% on Pt6); and the lowest mode of the waves that double the cell, at q = (0, 0, 1/2), is 24 cm⁻¹, moving the atoms mostly along b, with 91% of its kinetic energy on Pt (26% on Pt6 and 24% on Pt5). Under 40 cm⁻¹ the fit can be off by tens of cm⁻¹, and can hide a weak instability.", "A separate calculation of its harmonic spectrum, by frozen waves, found no imaginary mode at its own wavevectors."]}, "run_times": {"this_property": ["Drawing of randomly displaced supercells: 2 s on 4 vCPUs (AMD EPYC).", "r²SCAN single point, 74 runs: from 41 s (66 atoms, 28 k-points) to 2.3 min (110 atoms, 36 k-points) on 16 vCPUs (AMD EPYC), summing to 90 min.", "phono3py and FourPhonon, phonon Boltzmann transport with three-phonon scattering and randomly sampled four-phonon processes, after a fit of force constants to given forces (22 atoms, 273 three-phonon q-points): 4.8 min on 16 vCPUs (AMD EPYC).", "Together these used 25 vCPU-hours."]}}